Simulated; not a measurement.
{"formula": "K3BAs2", "space_group": "C2/c", "property": "point defect", "of": {"defect": "interstitial As"}, "method": {"name": "r²SCAN+rVV10 supercell at one k-point, searched from several starting structures in PBEsol, corrected for its size, and set against HSE06's band edges", "program": "VASP 6.6.1, with our DFT code for the band edges and the permittivity, and pydefect 0.10.1 for the correction", "known_error": "This sort of defect wasn't checked systematically, but donors' levels deeper than 0.1 eV were 0.4 eV from measured ones on average, and anion vacancies' 0.6 eV, and localised holes were up to 0.8 eV too deep; formation energies were 0.5 eV off for Schottky and Frenkel pairs, nearly all in halides, and a like calculation of neutral oxygen vacancies was 0.8 eV off."}, "notes": ["Charges from +3 to −3 were calculated, in a supercell of 48 atoms whose images lie 10.5 Å apart. There, at one mean-value k-point, away from Γ, VASP relaxed 22 defect structures with PBEsol, and then, with r²SCAN+rVV10, the best at each charge that the defect held. A relaxation stops, often at its first step in the second functional, once it is predicted to gain under 4 meV more in the first or 8 meV in the second, and that gain is counted. One that runs out of steps may have up to 50 meV left. The size correction (after Kumagai and Oba) uses a static permittivity of 6.6 to 11.4 by axis.", "Only its likeliest places were calculated, so a lower one may have been missed. Only the nearest neighbours are listed, so longer bonds may be left out.", "The remaining notes are on the crystal's structure and ground state.", "The gap in r²SCAN+rVV10 is typically 20 to 30% too narrow, by our tests."], "caution": "Some of these results are doubtful; see the notes after them.", "structure": {"cell": {"a": 9.483, "b": 8.987, "c": 9.194, "beta": 111.88}, "sites": [["K", "4e", 0, 0.1475, 0.25], ["K", "8f", 0.2025, 0.4467, 0.982], ["B", "4e", 0, 0.7838, 0.25], ["As", "8f", 0.1324, 0.2214, 0.6424]], "relaxed_in": "r²SCAN+rVV10", "starting_structure": "a calculated one from the Materials Project"}, "values": {"host_band_gap_eV": 2.1, "stable_charges": [0, -1], "further_charges_may_be_stable": true, "transition_levels": [{"charges": "0/-1", "above_valence_band_eV": 1.43, "below_conduction_band_eV": 0.68, "kind": "hole localised at the defect"}], "formation_energy_with_fermi_level_at_valence_band_top_eV": {"+2": 2.0, "+1": 1.58, "0": 1.32, "-1": 2.75}, "formation_energy_with_fermi_level_in_mid_gap_eV": 1.32, "growth_for_these_energies": {"favours_the_defect": "most", "chemical_potentials_from_elements_at_0_K_eV": {"As": -0.76}, "in_equilibrium_with": ["solid B₆As from the Materials Project", "solid K₅As₄ from the Materials Project"]}, "opposite_growth": {"chemical_potentials_from_elements_at_0_K_eV": {"As": -1.03}, "in_equilibrium_with": ["solid B₆As from the Materials Project", "solid K₃As from the Materials Project"], "adds_to_formation_energy_eV": 0.26}, "unpaired_electrons": {"0": 1, "-1": 0}, "capture_of_a_carrier": {"charge_before": 0, "captures": "electron", "zero_phonon_line_eV": 0.68, "relaxation_energy_eV": 0.37, "mean_phonon_energy_meV": 32, "huang_rhys_factor": 11.3, "classical_barrier_to_nonradiative_capture_eV": 0.06, "emission_peak_if_radiative_eV": null, "emission_width_at_300_K_eV": null}}, "ground_state": {"method": "r²SCAN+rVV10", "program": "our DFT code", "energy_above_hull_meV_per_atom": 0, "magnetic_order": "none"}, "notes_on_the_results": {"notes": ["Aligned by the mean electrostatic potential, HSE06's valence-band top lies 0.16 eV below r²SCAN+rVV10's, and its conduction-band bottom 0.14 eV above r²SCAN+rVV10's, whose gap is 1.81 eV with the supercell's settings. Unless it is said below, a deep level stays put while those edges move, so its depth changes by that edge's shift.", "At the level (0/−1) the hole is localised on and around one As (one with 1 B and 6 K neighbours). Its energy is taken from the orbital that it empties, in the distorted cell with that orbital filled, since r²SCAN would spread it out, and moves with the valence-band top from r²SCAN to HSE06. It isn't known whether the defect can turn positive, since no starting structure put a second hole into the first one's distortion.", "At a charge of −1, it has 1 B at 2.00 Å, and one As atom has moved 1.2 Å away from it. At a charge of 0 the defect has the localised hole. 33% of its orbital is on one As, with 33% on another As nearby. The first As's bond to B, of 2.05 Å, hardly changes, and its 6 bonds to K, of 3.08 to 3.80 Å, change by between −0.04 and +0.23 Å.", "At a charge of +1 it or the atoms near it can rearrange, but the best such structure that was found misses being stable by 0.26 eV where it comes nearest: it has 1 B at 2.17 Å, 2 As at 2.46 to 2.65 Å and 2 K at 3.03 to 3.14 Å, and one K atom has moved 0.9 Å away from it.", "From its element at 0 K, whatever else that would form, it costs 0.76 eV less.", "At a charge of 0 the defect can capture an electron from the conduction-band bottom, which frees 0.68 eV. The atoms then move, by 3.6 amu^½ Å in mass-weighted distance, and give 0.37 eV to phonons, so the emission peaks at 0.31 eV. Of that relaxation, 0.18 eV is the correction for the cell's size, mostly for the ions' polarisation beyond it. The motion and its forces are only those within the cell. By the forces that set off that motion, the phonons' mean energy is 32 meV, and so the Huang–Rhys factor is 11. That makes the band 0.26 eV wide at half its height in the cold, and 0.34 eV at 300 K. The two states' parabolas cross 0.06 eV up, which is the classical barrier to capture without light. Any error in HSE06's gap passes into these energies. Stiff modes rule the phonons' mean energy, so the Huang–Rhys factor is a lower bound. By these energies so much of what the capture frees goes to phonons that it would hardly give light, so its peak and width are only for information. In our tests in GaN, this method's emission peaks were 0.15 to 0.9 eV too low.", "At a charge of +3 at least one starting structure didn't settle, or rearranged the whole cell, and is left out."]}, "run_times": {"this_property": ["Our DFT code, r²SCAN single point, 2 runs (12 atoms): 8 s (32 k-points) and 21 s (128 k-points) on 4 vCPUs (AMD EPYC).", "Our DFT code, r²SCAN single point with band energies (12 atoms, 32 k-points, bands at 72 k-points): 10 s on 16 vCPUs (AMD EPYC).", "Our DFT code, r²SCAN single point with band energies, 2 runs (12 atoms, 32 k-points): 11 s (bands at 15 k-points) and 15 s (bands at 21 k-points) on 4 vCPUs (AMD EPYC).", "Our DFT code, HSE06 single point with band energies (12 atoms, 45 k-points, bands at 4 k-points): 2.8 min on 16 vCPUs (AMD EPYC).", "Our DFT code, r²SCAN single point with band energies (12 atoms, 75 k-points, bands at 4 k-points): 11 s on 4 vCPUs (AMD EPYC).", "Our DFT code, r²SCAN DFPT Γ-point phonons, permittivity and Born charges with their ground state (12 atoms, 45 k-points, further k-points of its own for the field's response): 36 s on 16 vCPUs (AMD EPYC).", "pydefect, finite-size charge corrections, 29 runs: 2 to 3 s each on 4 vCPUs, summing to 65 s.", "Its runs, timed or not, include those on the perfect crystal, and any on an element, but not those behind its hull of competing phases."]}}